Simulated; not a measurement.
{"formula": "Gd4GeO8", "space_group": "Pnma", "property": "surface energy and band edges", "of": {"face": "(1 0 0)", "termination": "2 O, with Gd at 0.21 Å and Ge at 0.86 Å beneath it as cut"}, "method": {"name": "r²SCAN on a slab, with HSE06 for the band edges that are marked so", "program": "dft", "known_error": "Magnets with a gap are untested, and on ten faces of other crystals ionisation energies were on average 0.8 eV too low in r²SCAN and 0.4 eV off in HSE06, and up to 1.7 and 1.1 too low."}, "notes": ["The slab was started in the crystal's magnetic order, and no other was tried at the face.", "The moments are sizes, for each element's outermost atoms, however deep those lie. Each is within a sphere whose radius is about 0.4 of its atom's shortest bond, so a change in that bond at the face changes the value by that alone.", "The cut breaks 15.0 Gd–O (2.52 to 2.57 Å) bonds per nm², for the two new faces together.", "The slab's atoms weren't shaken in DFT, so any distortion that orders the orbitals at the face may have been missed. In our tests with a U on six faces whose ions have a choice of orbitals, shaking lowered two surface energies, by 12 and 23%.", "The slab is bare and stoichiometric. A learned potential (PET-OMat, with Tb for Gd) chose its cut and starting positions, from which r²SCAN relaxed it, with its middle held. A reconstruction may have been missed.", "The remaining notes are on the crystal's structure and ground state.", "The gap in r²SCAN is typically 20 to 30% too narrow, by our tests.", "r²SCAN can choose the wrong magnetic order, or give one to a crystal that really has none."], "caution": "The crystal's structure or ground state is in some doubt; see the notes after the results.", "structure": {"cell": {"a": 18.364, "b": 7.23, "c": 5.525}, "sites": [["Gd", "4c", 0.0191, 0.25, 0.0235], ["Gd", "4c", 0.216, 0.25, 0.0287], ["Gd", "8d", 0.0986, 0.0059, 0.5285], ["Ge", "4c", 0.3191, 0.25, 0.4909], ["O", "4c", 0.1206, 0.25, 0.274], ["O", "4c", 0.122, 0.25, 0.774], ["O", "4c", 0.3358, 0.25, 0.807], ["O", "4c", 0.3993, 0.25, 0.3126], ["O", "8d", 0.0086, 0.5241, 0.259], ["O", "8d", 0.2277, 0.5578, 0.8722]], "relaxed_in": "r²SCAN", "starting_structure": "a guess, made by putting other elements into another crystal's structure, and relaxing or resizing it with learned potentials", "slab": {"atoms": 104, "thickness_A": 36.7, "surface_cell": {"a": 5.52, "b": 7.23, "gamma": 90.0}}}, "values": {"surface_energy_J_per_m2": 0.76, "ionisation_energy_eV": 5.71, "electron_affinity_eV": 1.88, "ionisation_energy_hse06_eV": 6.41, "electron_affinity_hse06_eV": 1.47, "gap_at_face_eV": 3.84, "tensile_surface_stress_averaged_over_directions_N_per_m": -0.5, "outer_atoms_move_out_from_slab_middle_A": {"O": 0.0}, "moment_within_spheres_of_topmost_atoms_μB": {"Gd": 6.77}, "their_moment_within_spheres_in_the_crystal_μB": {"Gd": 6.83}}, "ground_state": {"method": "r²SCAN", "program": "dft", "energy_above_hull_meV_per_atom": 0, "magnetic_order": "antiferromagnetic", "kind_of_order_is_decided_in_this_method": false}, "notes_on_the_results": {"notes": ["The remaining notes are on the crystal's structure and ground state.", "The magnetic order is undecided, since the lowest states are too close to rank with confidence."]}, "run_times": {"this_property": ["The learned potential PET-OMat, first guess at the structure, which DFT may not use (52 atoms): 9 s on 4 vCPUs (Intel Xeon).", "The learned potential PET-OMat, screening and relaxations of candidate slabs, 6 runs: from 9 s (at most 96 atoms) to 19 min (at most 194 atoms, 11 faces) on 16 vCPUs (AMD EPYC), summing to 29 min.", "r²SCAN relaxation in a fixed cell, 7 runs (spin-polarised, cell with vacuum): from 74 s (52 atoms, 9 k-points, 7 steps) to 6.7 min (156 atoms, 3 k-points, 7 steps) on 16 vCPUs (AMD EPYC), summing to 26 min.", "r²SCAN single point, 13 runs (spin-polarised): from 31 s (52 atoms, 6 k-points, cell with vacuum) to 8.7 min (156 atoms, 8 k-points, cell with vacuum) on 16 vCPUs, summing to 39 min.", "r²SCAN single point with band energies, 5 runs (spin-polarised): from 24 s (52 atoms, 8 k-points, bands at 1 k-point) to 18 min (156 atoms, 8 k-points, bands at 14 k-points, cell with vacuum) on 16 vCPUs, summing to 45 min.", "HSE06 single point (52 atoms, 8 k-points, spin-polarised): 2.3 min on 32 vCPUs (AMD EPYC).", "HSE06 single point, 3 runs (spin-polarised, cell with vacuum): from 2.8 min (52 atoms, 6 k-points) to 12 min (104 atoms, 3 k-points) on 16 vCPUs, summing to 23 min.", "Together these used 44 vCPU-hours.", "These runs were for 4 cuts of its faces together."]}}